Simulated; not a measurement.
{"formula": "Ti2Au3Zn3", "space_group": "R3m", "property": "relaxed structure and formation energy", "method": {"name": "r²SCAN", "program": "our DFT code", "known_error": "On alloys and other crystals with few anions or none in our tests, it missed measured formation enthalpies by 0.05 eV per atom and volumes by 1.5% on average. Its competing phases and elements may have used any of our builds. Put on one zero, their energies agreed within 0.13 meV per atom in nine of ten, but about one magnetic run in fifty ended in another state."}, "notes": ["A learned potential took the relaxation's first steps, and DFT finished it. No distortion of lower symmetry was looked for, except any that an order of spins or orbitals brings, so the crystal may be unstable against one.", "The values with spin–orbit coupling rest on a further run, with no atom moved. All the others leave it out. In our tests on six compounds, our DFT code and VASP differed by 0.01 eV per atom on average in the coupling's effect on the formation energy.", "The hull is built from a list of measured and predicted phases of these elements, in the same method. Most of those were relaxed by a learned potential and then loosely by DFT, which in a few left the potential's cell as it was.", "In our tests the cohesive energies of 22 transition metals missed by 0.4 eV per atom on average, and a compound carries its elements' errors in proportion.", "The states at the Fermi level are averaged over about 0.1 eV.", "A label such as Ti1 counts that element's sites, in the structure's order.", "The formation energy is relative to ω-Ti (lower in r²SCAN than its usual form), fcc Au and hcp Zn.", "Our list of phases has no other structure of this formula, so none was compared."], "values": {"formation_energy_eV_per_atom": -0.332, "energy_above_hull_meV_per_atom": 30, "cohesive_energy_eV_per_atom": 3.34, "band_gap_eV": 0.0, "states_at_fermi_level_per_eV_per_atom": 0.3, "unenhanced_sommerfeld_coefficient_mJ_per_K2_per_mol_of_atoms": 0.7, "density_g_per_cm3": 11.59, "volume_Å3_per_atom": 15.81, "magnetic_order": "none", "formation_energy_with_spin_orbit_eV_per_atom": -0.356, "band_gap_with_spin_orbit_eV": 0.0, "states_at_fermi_level_with_spin_orbit_per_eV_per_atom": 0.3, "dimensions_of_bonding": 3, "is_polar": true, "nearest_neighbours_Å": {"Au–Zn": 2.65, "Ti–Au": 2.66, "Zn–Zn": 2.73}, "neighbours": {"Ti1": "5 Au (1 at 2.66, 3 at 2.70 and 1 at 2.74 Å) and 9 Zn (3 at 2.75, 3 at 3.13 and 3 at 3.18 Å)", "Ti2": "7 Au (3 at 2.73, 3 at 2.78 and 1 at 2.82 Å) and 7 Zn (1 at 2.74 and 6 at 3.17 Å)", "Au1": "4 Zn (1 at 2.72 and 3 at 2.75 Å), 4 Ti (3 at 2.73 and 1 at 2.74 Å) and 6 Au (3 at 3.21 and 3 at 3.23 Å)", "Au2": "7 Zn (1 at 2.65, 3 at 2.76 and 3 at 3.12 Å), 4 Ti (3 at 2.70 and 1 at 2.82 Å) and 3 Au at 3.23 Å", "Au3": "4 Ti (1 at 2.66 and 3 at 2.78 Å), 7 Zn (3 at 2.70, 1 at 2.88 and 3 at 3.09 Å) and 3 Au at 3.21 Å", "Zn1": "5 Au (1 at 2.65, 3 at 2.70 and 1 at 2.72 Å), 3 Zn at 2.73 Å and 6 Ti (3 at 3.17 and 3 at 3.18 Å)", "Zn2": "4 Zn at 2.73 Å, 4 Ti (1 at 2.74 and 3 at 2.75 Å) and 6 Au (3 at 3.09 and 3 at 3.12 Å)", "Zn3": "1 Zn at 2.73 Å, 7 Au (3 at 2.75, 3 at 2.76 and 1 at 2.88 Å) and 6 Ti (3 at 3.13 and 3 at 3.17 Å)"}, "lowest_mixture_of_other_formulas": [{"formula": "TiAuZn", "space_group": "P6_3/mmc", "share_of_atoms": 0.562, "formation_energy_eV_per_atom": -0.401, "structure_is_by_analogy": true}, {"formula": "AuZn3", "space_group": "Pm-3n", "share_of_atoms": 0.25, "formation_energy_eV_per_atom": -0.18, "structure_is_from": "the Materials Project"}, {"formula": "TiAu2", "space_group": "Cmcm", "share_of_atoms": 0.188, "formation_energy_eV_per_atom": -0.489, "structure_is_from": "our own calculations"}], "energy_above_that_mixture_meV_per_atom": 30}, "structure": {"cell": {"a": 4.468, "c": 21.948}, "sites": [["Ti", "3a", 0, 0, 0], ["Ti", "3a", 0, 0, 0.4982], ["Au", "3a", 0, 0, 0.1248], ["Au", "3a", 0, 0, 0.3696], ["Au", "3a", 0, 0, 0.8787], ["Zn", "3a", 0, 0, 0.249], ["Zn", "3a", 0, 0, 0.6232], ["Zn", "3a", 0, 0, 0.7477]], "relaxed_in": "r²SCAN", "before_relaxation": {"source": "a calculated one from the Alexandria database", "space_group": "R3m", "cell": {"a": 4.511, "c": 22.167}, "sites": [["Ti", "3a", 0, 0, 0], ["Ti", "3a", 0, 0, 0.4994], ["Au", "3a", 0, 0, 0.1247], ["Au", "3a", 0, 0, 0.3708], ["Au", "3a", 0, 0, 0.8785], ["Zn", "3a", 0, 0, 0.2496], ["Zn", "3a", 0, 0, 0.6241], ["Zn", "3a", 0, 0, 0.7483]]}}, "notes_on_the_results": {"notes": ["No lower state came from starting with parallel or opposed spins."]}, "run_times": {"relaxation_and_ground_state": ["The learned potential PET-MAD, first guess at the structure, which DFT may not use (8 atoms): 18 s on 4 vCPUs (AMD EPYC).", "Our DFT code, r²SCAN single point, 7 runs: from 9 s (8 atoms, 256 k-points, light settings) to 34 s (16 atoms, 128 k-points, spin-polarised, light settings) on 4 vCPUs (AMD EPYC), summing to 2.5 min.", "Our DFT code, r²SCAN single point, 2 runs (16 atoms, 128 k-points, spin-polarised, light settings): 19 to 27 s each on 16 vCPUs (AMD EPYC).", "Our DFT code, r²SCAN relaxation (8 atoms, 338 k-points, 5 steps): 27 s on 4 vCPUs (AMD EPYC).", "Our DFT code, r²SCAN single point with band energies (8 atoms, 392 k-points, bands at 180 k-points): 14 s on 16 vCPUs (AMD EPYC).", "Our DFT code, r²SCAN single point with density of states (8 atoms, 196 k-points, 1,568-point k-mesh for the density of states): 29 s on 4 vCPUs (AMD EPYC).", "Our DFT code, r²SCAN+SOC single point with density of states (8 atoms, 196 k-points, 1,568-point k-mesh for the density of states): 27 s on 16 vCPUs (AMD EPYC).", "Together these used 38 vCPU-minutes."]}}